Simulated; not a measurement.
{"formula": "Rb3Pa2Se5Cl2", "space_group": "I4/mmm", "property": "magnetic ground state among collinear orders", "method": {"name": "r²SCAN+rVV10", "program": "dft", "known_error": "On compounds of Ce, Yb and the actinides in our tests, it told rightly whether a magnet has a net moment or is an antiferromagnet in 29 of 41, and gave moments to 30 of 43 that have no magnetic order. Its competing phases and elements may have used any of our builds. Put on one zero, their energies agreed within 0.13 meV per atom in nine of ten, but about one magnetic run in fifty ended in another state."}, "notes": ["The moments are spins alone, and a site's is that within a sphere whose radius is about 0.4 of its atom's shortest bond.", "The values with spin–orbit coupling rest on a further run, with no atom moved and the spins started along c. All the others leave it out.", "Few compounds of Pa have been made, so a missing competing phase is likelier than usual.", "A partly filled 5f shell has several states in r²SCAN, and a calculation can end in one that is up to 0.1 eV per atom above the lowest, with another gap and another ranking of the magnetic orders.", "The moments on protactinium are the spins alone, without the orbital moment, which opposes the spin and is usually as large or larger. The real moments on protactinium, and their order, may be quite different, or they may vanish.", "r²SCAN puts the filled 5f levels of protactinium too high and the empty ones too low, which can close a gap.", "r²SCAN+rVV10 can give a metal moments that are too large, or that the real one lacks, and can choose the wrong order."], "caution": "Some of these results are doubtful; see the notes after them.", "values": {"magnetic_order": "antiferromagnetic", "kind_of_order_is_decided_in_this_method": false, "net_moment_μB_per_formula_unit": 0.0, "site_moments_μB": {"Pa": [0.53, -0.53]}, "with_spin_orbit": {"sizes_of_spin_moments_μB": {"Pa": 0.42}}, "without_it_on_the_same_k_points": {"sizes_of_spin_moments_μB": {"Pa": 0.53}}, "list_of_orders": [{"order": "the ground state's order (spins opposed in all of the Pa–Pa pairs at 5.48 Å, all at 5.52 Å and half at 9.09 Å)", "energy_meV_per_magnetic_atom": -2.6}, {"order": "spins opposed in all of the Pa–Pa pairs at 5.48 Å, none at 5.52 Å and none at 9.09 Å", "energy_meV_per_magnetic_atom": -0.3}, {"order": "spins opposed in all of the Pa–Pa pairs at 5.48 Å, none at 5.52 Å and all at 9.09 Å", "energy_meV_per_magnetic_atom": -0.3}, {"order": "parallel spins", "energy_meV_per_magnetic_atom": 0}]}, "structure": {"cell": {"a": 5.525, "c": 27.372}, "sites": [["Rb", "2a", 0, 0, 0], ["Rb", "4e", 0, 0, 0.1819], ["Pa", "4e", 0, 0, 0.4], ["Se", "2b", 0, 0, 0.5], ["Se", "8g", 0, 0.5, 0.1019], ["Cl", "4e", 0, 0, 0.3004]], "relaxed_in": "r²SCAN+rVV10", "starting_structure": "a calculated one from the Alexandria database"}, "ground_state": {"method": "r²SCAN+rVV10", "program": "dft", "energy_above_hull_meV_per_atom": 81}, "notes_on_the_results": {"notes": ["By their coarse meshes of k-points, the list's energies can be several meV off.", "The magnetic order is undecided, since the lowest states are too close to rank with confidence. One of them has a net moment of 1.0 μB per formula unit, and the values are for another. Spins are opposed in all of the Pa–Pa pairs at 5.48 Å and in all at 5.52 Å. The pairs that Se bridges at over 140° are Pa–Se–Pa at 5.48 Å (180°) and 5.52 Å (178°), all opposed.", "This is the lowest state found from 12 collinear starts. The list's distances and energies, per Pa, are from rougher runs with fewer k-points, on the structure relaxed from parallel spins. With the full k-points, and relaxed only where that promised a gain, this state lies 2.6 meV per Pa below parallel spins. Relaxing this order promised next to no gain, so its structure is the one to which the parallel start relaxed. The list leaves out further states, from 0.0 up.", "The search for the ground state has two passes, and its times and messages cover both. That descent is used where it ends clearly lower. The competing phases had no such descent, so a magnetic one may have a lower state too, which would raise the crystal against it. Other runs, those with parallel spins too, may have ended in higher fillings of the orbitals with no warning, so the differences between the magnetic orders can be off either way.", "The filling of the orbitals can lower the symmetry, and so split sites and k-points that would be equivalent. The space group, polarity and names of k-points here are those of the structure with any slight distortion averaged out."]}}